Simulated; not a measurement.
{"formula": "Na3PtSc3O8", "space_group": "R-3m", "property": "electric field gradients and quadrupole couplings", "method": {"name": "r²SCAN", "program": "dft", "known_error": "In our tests on 74 crystals, 83 quadrupole couplings of various elements lay typically 10% from the measured ones, and within 25% four times in five, though small ones can be far off."}, "notes": ["The gradients are for atoms at rest. Vzz is the tensor's principal value of largest size. A coupling is the size of eQVzz/h, for the isotope's tabulated quadrupole moment Q (Stone, IAEA, INDC(NDS)-0833, 2021). A site's number counts its element's sites in the structure's order.", "Spin–orbit coupling is left out, which can move the gradients at and beside Pt. In our tests it moved some heavy elements' by next to nothing, and Bi's in Bi₂Se₃ by over half.", "The remaining notes are on the crystal's structure and ground state.", "In our tests on compounds of Rh, Ir, Pd, Pt or Au with oxygen or a halogen, the gap in r²SCAN was typically 30 to 50% narrower than HSE06's, which may itself be too wide.", "With spin–orbit coupling a gap in r²SCAN is usually too narrow, so it needn't be nearer the real one than the gap without."], "values": {"sites": {"Na": {"Vzz_1e21_V_per_m2": -0.84, "asymmetry": 0.36, "Vzz_axis": "at 45° to its shortest bond (to O)", "isotope": "23Na", "quadrupole_coupling_size_MHz": 2.12, "highest_NQR_line_MHz": 1.08}, "Pt": {"Vzz_1e21_V_per_m2": null}, "Sc": {"Vzz_1e21_V_per_m2": 3.41, "asymmetry": 0.15, "isotope": "45Sc", "quadrupole_coupling_size_MHz": 18.1, "highest_NQR_line_MHz": 3.88}, "O1": {"Vzz_1e21_V_per_m2": 0.49, "asymmetry": 0.0, "isotope": "17O", "quadrupole_coupling_size_MHz": 0.304, "highest_NQR_line_MHz": 0.091}, "O2": {"Vzz_1e21_V_per_m2": 11.9, "asymmetry": 0.01, "isotope": "17O", "quadrupole_coupling_size_MHz": 7.37, "highest_NQR_line_MHz": 2.21}}}, "structure": {"cell": {"a": 6.255, "c": 16.279}, "sites": [["Na", "9d", 0.5, 0, 0.5], ["Pt", "3a", 0, 0, 0], ["Sc", "9e", 0.5, 0, 0], ["O", "6c", 0, 0, 0.2666], ["O", "18h", 0.1613, 0.8387, 0.0666]], "relaxed_in": "r²SCAN", "starting_structure": "a calculated one from the Alexandria database"}, "ground_state": {"method": "r²SCAN", "program": "dft", "energy_above_hull_meV_per_atom": 16, "magnetic_order": "none"}, "notes_on_the_results": {"notes": ["In 10²¹ V/m², Vzz comes out as −6.03 (asymmetry 0.00) at Pt. That isn't given as a value, since it's what is left of large parts that cancel, on which our codes have disagreed."]}, "run_times": {"this_property": ["r²SCAN single point with electric field gradients (15 atoms, 6×6×6 k-mesh): 23 s on 4 vCPUs (Intel Xeon)."]}}